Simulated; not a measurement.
{"formula": "NaLi2SbBr6", "space_group": "R3", "property": "spin–orbit splittings at the band edges", "method": {"name": "r²SCAN with spin–orbit coupling", "program": "dft", "known_error": "In our tests on 11 semiconductors with no atom heavier than tellurium, r²SCAN's split-off energies were typically 5% under the measured ones (in Carrier and Wei, arXiv:cond-mat/0403409), while its gaps are usually too narrow, and its spin splittings have had only one test against measurement (Sakano et al., arXiv:1205.3005)."}, "notes": ["The bands, and so the gap, were made self-consistent with spin–orbit coupling, with no atom moved.", "Coordinates of k are in the reciprocal axes of the conventional cell.", "The remaining notes are on the crystal's structure and ground state.", "The gap of a halide in r²SCAN+rVV10 is typically 25 to 35% too narrow, by our tests.", "With spin–orbit coupling a gap in r²SCAN+rVV10 is usually too narrow, so it needn't be nearer the real one than the gap without."], "values": {"r²SCAN_gap_without_the_coupling_eV": 3.28, "r²SCAN_gap_with_the_coupling_eV": 3.05, "valence_top_at": "near k = (0.29, −0.21, 0.25)", "conduction_bottom_at": "near k = (0, 0, 0.38)", "valence_spin_splitting_meV": 81, "conduction_spin_splitting_meV": 42, "conduction_spin_splitting_coefficient_α_eV_Å": 0.21}, "structure": {"cell": {"a": 6.999, "c": 19.071}, "sites": [["Na", "3a", 0, 0, 0], ["Li", "3a", 0, 0, 0.1895], ["Li", "3a", 0, 0, 0.7058], ["Sb", "3a", 0, 0, 0.5121], ["Br", "9b", 0.0271, 0.3424, 0.7711], ["Br", "9b", 0.0449, 0.7033, 0.2695]], "relaxed_in": "r²SCAN+rVV10", "starting_structure": "a calculated one from the Alexandria database"}, "ground_state": {"method": "r²SCAN+rVV10", "program": "dft", "energy_above_hull_meV_per_atom": 21, "magnetic_order": "none"}, "notes_on_the_results": {"notes": ["Without the coupling, the conduction edge at the zone-boundary point k = (0, 0, 1.5) has three levels within 517 meV. With it, the second pair of levels there lies 545 meV higher than the first, and the third 799 meV higher. The closest fit to one threefold level has a split-off energy of 483 meV. That doesn't count as a value, since levels so far apart may be unrelated, and fit by chance.", "Without the coupling, the valence edge isn't a threefold level that lies clear of the other bands, so it gets no split-off energy.", "Spins at the valence edge: the band's two branches lie 81 meV apart. The edge is a valley away from the k-points at which time reversal makes them meet, so it has no linear coefficient. Of such points the band comes nearest to the edge at the zone-boundary point k = (0, 0.5, 1), 160 meV lower, near which its branches part by 2αk, with α of 0.25 eV Å roughly along [3 3 1], 0.12 roughly along [2 3 −1], and next to nothing at right angles to both.", "Spins at the conduction edge: the band's two branches lie 42 meV apart. The edge lies 0.124 Å⁻¹ from Γ, where time reversal makes them meet, and 14 meV lower than the band there. Near Γ they part by 2αk, with a linear coefficient α of 0.21 eV Å along [0 0 1] and 0.18 across it. The spins point towards the point or away from it, in a radial pattern, one way where k lies along [0 0 1] and the other way where it lies across that. Their component along any one axis makes up at most 46% of their squared length, with each direction of k weighted by its splitting squared. But the spin–orbit field that splits the branches keeps less to one axis than the spins do, since they follow it more fully along some axes than along others. The field's share, which is the largest α² over the sum of α² along α's three principal axes, is 42%, and counts as the overall share. Rashba's pattern makes up 6% of the spins' squared length, with the same weights."]}, "run_times": {"this_property": ["r²SCAN single point, 2 runs (10 atoms): 8 s (50 k-points) and 16 s (162 k-points) on 4 vCPUs (Intel Xeon).", "r²SCAN single point with band energies, 3 runs (10 atoms, 50 k-points): from 16 s (bands at 33 k-points) to 18 s (bands at 41 k-points) on 4 vCPUs (Intel Xeon), summing to 51 s.", "r²SCAN+SOC single point with band energies (10 atoms, 50 k-points, with a search for the band edges over many further k-points): 29 s on 16 vCPUs (Intel Xeon).", "Together these used 13 vCPU-minutes."]}}